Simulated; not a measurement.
{"formula": "Rb2Bi2(SeO3)3F2", "space_group": "Cm", "property": "electronic permittivity and Born charges", "method": {"name": "HSE06 perturbation theory, with the ions held, on the structure from r²SCAN", "program": "dft", "known_error": "In our tests of HSE06 on 19 crystals without moments, the electronic permittivity was typically 2% from the measured one, and at worst 35% too low."}, "notes": ["The indices and the reflectance, at normal incidence, hold well below the gap and above the vibrations, and the polarisability is by Clausius and Mossotti's relation. A single permittivity is a mean over directions, and the single index and the reflectance follow from the mean electronic permittivity. The principal indices are listed lowest first, and the birefringence is their spread.", "Tensors have x along a and y in the plane of a and b, and a Born tensor is that of the atom at its site's listed position, with a row for each direction of the field. An element's sites are numbered in the structure's order.", "The structure's stability wasn't tested in HSE06.", "The values leave out spin–orbit coupling.", "The remaining notes are on the crystal's structure and ground state.", "With spin–orbit coupling a gap in r²SCAN is usually too narrow, so it needn't be nearer the real one than the gap without."], "values": {"electronic_permittivity": 3.41, "refractive_index": 1.85, "principal_refractive_indices": [1.779, 1.866, 1.894], "birefringence": 0.116, "reflectance_below_the_gap": 0.088, "electronic_polarisability_Å3_per_formula_unit": 32.3, "electronic_permittivity_tensor": [[3.23, 0, 0.13], [0, 3.59, 0], [0.13, 0, 3.41]], "born_charges_e": [{"site": "Rb1", "mean": 1.31, "tensor": [[1.41, 0, -0.06], [0, 1.28, 0], [0.01, 0, 1.25]]}, {"site": "Rb2", "mean": 1.29, "tensor": [[1.38, 0, 0.09], [0, 1.29, 0], [0.05, 0, 1.2]]}, {"site": "Bi1", "mean": 5.09, "tensor": [[4.72, 0, 0.6], [0, 5.64, 0], [0.07, 0, 4.9]]}, {"site": "Bi2", "mean": 4.66, "tensor": [[3.64, 0, 0.29], [0, 4.85, 0], [-0.29, 0, 5.48]]}, {"site": "Se1", "mean": 2.67, "tensor": [[2.06, 0, 0.59], [0, 3.43, 0], [1.49, 0, 2.53]]}, {"site": "Se2", "mean": 2.85, "tensor": [[1.19, 0, 0.39], [0, 3.84, 0], [0.21, 0, 3.53]]}, {"site": "Se3", "mean": 2.59, "tensor": [[3.75, 0, -0.45], [0, 2.66, 0], [0.3, 0, 1.37]]}, {"site": "O1", "mean": -1.72, "tensor": [[-1.97, 0, -0.81], [0, -1.06, 0], [-1.74, 0, -2.11]]}, {"site": "O2", "mean": -1.91, "tensor": [[-1.19, 0, -0.71], [0, -0.94, 0], [-0.28, 0, -3.61]]}, {"site": "O3", "mean": -2.02, "tensor": [[-3.88, 0, 0.81], [0, -1.1, 0], [-0.38, 0, -1.07]]}, {"site": "O4", "mean": -1.94, "tensor": [[-1.25, -0.04, -0.02], [-0.44, -3.06, -1.16], [-0.29, -1.01, -1.52]]}, {"site": "O5", "mean": -1.92, "tensor": [[-1.89, -0.81, -0.52], [-0.8, -2.15, -0.29], [-0.15, 0.3, -1.71]]}, {"site": "O6", "mean": -1.94, "tensor": [[-1.07, 0.08, -0.03], [0.7, -2.92, -1.59], [0.3, -1.08, -1.82]]}, {"site": "F", "mean": -1.61, "tensor": [[-1.34, -0.55, 0.2], [-0.73, -1.8, 0.8], [0.41, 0.99, -1.69]]}]}, "structure": {"cell": {"a": 13.189, "b": 5.971, "c": 7.719, "beta": 92.91}, "sites": [["Rb", "2a", 0, 0, 0], ["Rb", "2a", 0.4246, 0, 0.3419], ["Bi", "2a", 0.1151, 0, 0.5226], ["Bi", "2a", 0.7115, 0, 0.1821], ["Se", "2a", 0.3088, 0, 0.8973], ["Se", "2a", 0.6117, 0, 0.7498], ["Se", "2a", 0.8432, 0, 0.5623], ["O", "2a", 0.1878, 0, 0.8135], ["O", "2a", 0.5843, 0, 0.9635], ["O", "2a", 0.9415, 0, 0.4246], ["O", "4b", 0.0378, 0.2849, 0.6683], ["O", "4b", 0.2723, 0.2842, 0.4775], ["O", "4b", 0.3092, 0.2237, 0.0357], ["F", "4b", 0.0973, 0.2522, 0.2669]], "relaxed_in": "r²SCAN", "starting_structure": "a measured one from the Crystallography Open Database"}, "ground_state": {"method": "r²SCAN", "program": "dft", "energy_above_hull_meV_per_atom": 0, "magnetic_order": "none"}, "notes_on_the_results": {"notes": ["The remaining notes are on the crystal's structure and ground state.", "Without spin–orbit coupling, a wide gap in r²SCAN of an oxide of Bi is typically within about 10% of the measured edge of absorption."]}, "run_times": {"this_property": ["HSE06 single point (18 atoms, 12 k-points): 18 s on 16 vCPUs (AMD EPYC).", "HSE06 DFPT permittivity and Born charges with their ground state (18 atoms, 12 k-points, further k-points of its own for the field's response): 2.0 min on 16 vCPUs (AMD EPYC).", "Together these used 37 vCPU-minutes."]}}